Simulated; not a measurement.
{"formula": "TiRhPt6", "space_group": "P4/mmm", "property": "relaxed structure and formation energy", "method": {"name": "r²SCAN", "program": "our DFT code", "known_error": "On alloys and other crystals with few anions or none in our tests, it missed measured formation enthalpies by 0.05 eV per atom and volumes by 1.5% on average. Its competing phases and elements may have used any of our builds. Put on one zero, their energies agreed within 0.13 meV per atom in nine of ten, but about one magnetic run in fifty ended in another state."}, "notes": ["A learned potential took the relaxation's first steps, and DFT finished it. No distortion of lower symmetry was looked for, except any that an order of spins or orbitals brings, so the crystal may be unstable against one.", "The values with spin–orbit coupling rest on a further run, with no atom moved and the spins started along c. All the others leave it out. In our tests on six compounds, our DFT code and VASP differed by 0.01 eV per atom on average in the coupling's effect on the formation energy.", "The hull is built from a list of measured and predicted phases of these elements, in the same method. Most of those were relaxed by a learned potential and then loosely by DFT, which in a few left the potential's cell as it was.", "In our tests the cohesive energies of 22 transition metals missed by 0.4 eV per atom on average, and a compound carries its elements' errors in proportion.", "The states at the Fermi level are averaged over about 0.1 eV.", "A label such as Pt1 counts that element's sites, in the structure's order.", "The formation energy is relative to ω-Ti (lower in r²SCAN than its usual form), fcc Rh and fcc Pt.", "Our list of phases has no other structure of this formula, so none was compared.", "The magnetic orders were compared without spin–orbit coupling, which is strong on Rh, and can change which is lowest.", "r²SCAN can give a metal moments that are too large, or that the real one lacks, and can choose the wrong order."], "caution": "Some of these results are doubtful; see the notes after them.", "values": {"formation_energy_eV_per_atom": -0.461, "energy_above_hull_meV_per_atom": 55, "cohesive_energy_eV_per_atom": 5.99, "band_gap_eV": 0.0, "states_at_fermi_level_per_eV_per_atom": 1.07, "unenhanced_sommerfeld_coefficient_mJ_per_K2_per_mol_of_atoms": 2.53, "density_g_per_cm3": 18.27, "volume_Å3_per_atom": 15.01, "magnetic_order": "antiferromagnetic", "kind_of_order_is_decided_in_this_method": false, "net_moment_μB_per_formula_unit": 0.0, "formation_energy_with_spin_orbit_eV_per_atom": -0.447, "band_gap_with_spin_orbit_eV": 0.0, "states_at_fermi_level_with_spin_orbit_per_eV_per_atom": 1.2, "dimensions_of_bonding": 3, "is_polar": false, "nearest_neighbours_Å": {"Pt–Pt": 2.74, "Ti–Pt": 2.76, "Rh–Pt": 2.77}, "neighbours": {"Ti": "12 Pt (8 at 2.76 and 4 at 2.77 Å) [cuboctahedron]", "Rh": "12 Pt (4 at 2.77 and 8 at 2.78 Å) [cuboctahedron]", "Pt1": "8 Pt at 2.77 Å, 2 Ti at 2.77 Å and 2 Rh at 2.77 Å [cuboctahedron]", "Pt2": "8 Pt (2 at 2.74, 4 at 2.77 and 2 at 2.80 Å), 2 Ti at 2.76 Å and 2 Rh at 2.78 Å [cuboctahedron]"}, "shortest_distances_of_other_pairs_Å": {"Ti–Ti": 3.92, "Rh–Rh": 3.92, "Ti–Rh": 3.92}, "lowest_mixture_of_other_formulas": [{"formula": "TiPt8", "space_group": "I4/mmm", "share_of_atoms": 0.716, "formation_energy_eV_per_atom": -0.487, "structure_is_from": "the Materials Project"}, {"formula": "Ti2RhPt5", "space_group": "Pbam", "share_of_atoms": 0.182, "formation_energy_eV_per_atom": -0.917, "structure_is_from": "Alexandria"}, {"formula": "Rh", "share_of_atoms": 0.102}], "energy_above_that_mixture_meV_per_atom": 55}, "structure": {"cell": {"a": 5.539, "c": 3.915}, "sites": [["Ti", "1a", 0, 0, 0], ["Rh", "1c", 0.5, 0.5, 0], ["Pt", "2f", 0, 0.5, 0], ["Pt", "4k", 0.2476, 0.2476, 0.5]], "relaxed_in": "r²SCAN", "before_relaxation": {"source": "a calculated one from the Alexandria database", "space_group": "P4/mmm", "cell": {"a": 5.599, "c": 3.92}, "sites": [["Ti", "1a", 0, 0, 0], ["Rh", "1c", 0.5, 0.5, 0], ["Pt", "2f", 0, 0.5, 0], ["Pt", "4k", 0.2472, 0.2472, 0.5]]}}, "notes_on_the_results": {"notes": ["The magnetic order is undecided, since the lowest states are too close to rank with confidence.", "Spin–orbit coupling takes its largest spin moment from 0.83 to 0.52 μB."]}, "run_times": {"relaxation_and_ground_state": ["The learned potential PET-MAD, first guess at the structure, which DFT may not use (8 atoms): 23 s on 4 vCPUs (Intel Xeon).", "Our DFT code, r²SCAN single point, 10 runs: from 10 s (8 atoms, 72 k-points, spin-polarised) to 34 s (16 atoms, 160 k-points, spin-polarised, light settings) on 4 vCPUs (AMD EPYC), summing to 3.7 min.", "Our DFT code, r²SCAN single point, 4 runs (spin-polarised): from 16 s (16 atoms, 160 k-points, light settings) to 31 s (32 atoms, 80 k-points, light settings) on 16 vCPUs (AMD EPYC), summing to 90 s.", "Our DFT code, r²SCAN relaxation (8 atoms, 300 k-points, spin-polarised, 5 steps): 10 s on 16 vCPUs (AMD EPYC).", "Our DFT code, r²SCAN single point with band energies (16 atoms, 400 k-points, bands at 118 k-points, spin-polarised): 30 s on 16 vCPUs (AMD EPYC).", "Our DFT code, r²SCAN single point with density of states (16 atoms, 108 k-points, 864-point k-mesh for the density of states, spin-polarised): 24 s on 16 vCPUs (AMD EPYC).", "Our DFT code, r²SCAN+SOC single point with density of states (16 atoms, 108 k-points, 864-point k-mesh for the density of states): 3.1 min on 16 vCPUs (Intel Xeon).", "Together these used 1.8 vCPU-hours."]}}